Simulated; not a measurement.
{"formula": "K2CrHf2Se6", "space_group": "C2/m", "property": "electric field gradients and quadrupole couplings", "method": {"name": "r²SCAN+rVV10", "program": "dft", "known_error": "In our tests on 74 crystals, none a known magnet or with a U, 83 quadrupole couplings lay typically 10% from the measured ones, but small ones can be far off, and in four salts with nearly degenerate d orbitals Fe's Mössbauer splittings were mostly 1.6 to 3 times too large."}, "notes": ["The gradients are for atoms at rest. Vzz is the tensor's principal value of largest size. A coupling is the size of eQVzz/h, for the isotope's tabulated quadrupole moment Q (Stone, IAEA, INDC(NDS)-0833, 2021). A site's number counts its element's sites in the structure's order.", "Spin–orbit coupling is left out, which can move the gradients at and beside Hf. In our tests it moved some heavy elements' by next to nothing, and Bi's in Bi₂Se₃ by over half.", "The gradients are those of the magnetic state, whose order, uneven filling of the orbitals or slight distortion can give a site a gradient or an asymmetry that the structure's symmetry forbids. Where it makes a site's atoms differ, the largest is given. An NQR line leaves out the hyperfine field of that order, which would split it.", "The remaining notes are on the crystal's structure and ground state.", "Without a U, the gap in r²SCAN+rVV10 of a compound with moments on an open d shell can be several times too narrow.", "r²SCAN+rVV10 can choose the wrong magnetic order, or give one to a crystal that really has none.", "r²SCAN puts the magnetic metals Cr, Fe and Co too low in energy beside many of their compounds, so this crystal's energy above the hull may be too high."], "caution": "Some of these results are doubtful; see the notes after them.", "values": {"sites": {"K": {"Vzz_1e21_V_per_m2": -1.98, "asymmetry": 0.08, "Vzz_axis": "at 43° to its shortest bond (to Se)", "isotope": "39K", "quadrupole_coupling_size_MHz": 2.89, "highest_NQR_line_MHz": 1.44}, "Cr": {"Vzz_1e21_V_per_m2": 7.01, "asymmetry": 0.26, "isotope": "53Cr", "quadrupole_coupling_size_MHz": 25.4, "highest_NQR_line_MHz": 12.9}, "Hf": {"Vzz_1e21_V_per_m2": -5.97, "asymmetry": 0.45, "isotope": "177Hf", "quadrupole_coupling_size_MHz": 486, "highest_NQR_line_MHz": 102}, "Se1": {"Vzz_1e21_V_per_m2": 5.04, "asymmetry": 0.28}, "Se2": {"Vzz_1e21_V_per_m2": -2.73, "asymmetry": 0.81}}}, "structure": {"cell": {"a": 6.616, "b": 11.56, "c": 8.02, "beta": 105.7}, "sites": [["K", "4g", 0, 0.1621, 0], ["Cr", "2c", 0, 0, 0.5], ["Hf", "4h", 0, 0.3288, 0.5], ["Se", "4i", 0.2661, 0, 0.3132], ["Se", "8j", 0.2396, 0.1672, 0.6988]], "relaxed_in": "r²SCAN+rVV10", "starting_structure": "a calculated one from the Alexandria database"}, "ground_state": {"method": "r²SCAN+rVV10", "program": "dft", "energy_above_hull_meV_per_atom": 3, "magnetic_order": "antiferromagnetic"}, "notes_on_the_results": {"notes": ["Where the asymmetry is near 1, Vzz's sign and axis say little."]}, "run_times": {"this_property": ["r²SCAN+rVV10 single point with electric field gradients (22 atoms, 80 k-points, spin-polarised): 83 s on 16 vCPUs (Intel Xeon)."]}}